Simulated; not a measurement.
{"property": "formation energy and charge levels of a defect in a 2D semiconductor or insulator", "host": "monolayer PtS₂ (1T)", "formula": "PtS2", "defect": "Co on a site of Pt beside an adatom of H", "symbol": "Co_Pt–H_ad", "series": ["Atoms on a site of Pt, beside an adatom of H, in monolayer PtS₂, with what is put in changing", "Monolayers with Co on the site of a cation beside H as an adatom, with the host changing"], "method": "Plane-wave PAW DFT in our DFT code, on a free-standing monolayer that repeats only in its plane, with no symmetry and no vibrations. r²SCAN+rVV10 made 124 rough relaxations in a cell of 36 sites at one k-point, from different sites, remade bonds, random moves and net spins, and from the lowest neutral shapes among 120 relaxations in a learned potential. The search had no starts from the learned potential PET-MAD. In 3,051 other cases its starts gave a neutral form over 0.1 eV (4% of a typical gap) below the other first starts' in 1.0%, and such a form of another defect in 2.4%. That test covered only neutral states. r²SCAN+rVV10 relaxed the lowest few at each charge in the main cell of 75 sites at Γ, and HSE06, which has no dispersion here, relaxed the lowest few of those, and each charge's shape at the next. r²SCAN+rVV10 also tried HSE06's lowest. rev-vdW-DF2 relaxed only r²SCAN+rVV10's lowest, or failing that HSE06's. Each of these three functionals has its own lattice, which is held. Forces were brought under 0.025 eV/Å. The charges from −2 to +2 were tried. The screened hybrid is a single point on HSE06's structure. It is r²SCAN with a share of exact exchange that follows the sheet's calculated screening, from 7% at short range to 100% at long range. Spin–orbit coupling is only in the values that name it, which are single points with any moment along the normal. Each listed charge's lowest state in the main cell was tested by our DFT code's search for lower electronic states. A charged cell is corrected to a lone defect by our own form of the dielectric-slab correction (after Komsa and others, Phys. Rev. X 4, 031044), with r²SCAN+rVV10's static polarisabilities and the far atoms' potentials. VASP 6.6.1 repeated r²SCAN+rVV10's structures as single points.", "lab_check_and_known_error": "This kind missed its lab check for levels, sites and ionisation energies, and passed it for the type of doping. The levels were measured by tunnelling in Mo and W dichalcogenides on substrates, while these sheets are free, and are themselves uncertain by 0.1 to 0.35 eV. With spin–orbit shifts added, HSE06's one-electron levels missed 21 measured depths by 0.30 eV on average (14% of the gap, against a mark of 10%), mostly by being shallower, and ordered 87% of clearly different pairs rightly. Its charge transition levels missed 12 by 0.29 eV (15%), the screened hybrid's by 0.27 (14%), and both ordered only 55% rightly. HSE06 had the measured type of doping in 24 of 26 cases, and the site, shape or spin in 10 of 14, some of them measured on thicker crystals, and two hosts' ionisation energies missed by 3% on average. Before doubtful measurements were set aside those were 25 of 29, 10 of 15 and, for three hosts, 6%. No formation energy was checked against a measurement. In r²SCAN+rVV10, and mostly in Mo and W dichalcogenides, a cell about twice as large moved formation energies and levels by 0.02 eV on average (under 1% of the mean energy or gap), though a shallow carrier's can move by 0.2. In that functional VASP repeated 49 formation energies to 0.02 eV on average (0.7% of their mean size), and 99 levels to under 0.01 eV (0.3% of the gap). In 59 cases from across this kind, a search with three times the starts found an HSE06 state that was over 0.1 eV lower (4% of a typical gap) at 10 of 195 charges, by up to 0.85 eV, though at none in a Mo or W dichalcogenide.", "definitions": "A defect counts as named while its guests stay near their sites and no other atom leaves its own by most of a bond. Other defects of the same atoms, such as swaps, weren't searched in full. Charge transition levels are thermodynamic, between the lowest shapes and spins found at each charge, and include the weakly screened energy of charging a sheet in vacuum. Of the band gaps, only the screened hybrid's and G₀W₀'s have that energy too, so a level just beyond another method's edge (a negative depth) can be inside a free sheet's gap. The screened hybrid's depths can be a few tenths of an eV too large, as its gap is mostly wider than G₀W₀'s and lacks spin–orbit coupling. A substrate or a dielectric would narrow the gap, and make donors and acceptors shallower. A carrier spreads over the cell if its mean weight on the outer half of the atoms is over 60% of that on all. A charge that is only such a carrier isn't counted, and a method that doesn't hold a charge has no value for its levels. A defect that is positive at mid-gap acts as a donor, and one that is negative as an acceptor, while a neutral one may still be a deep trap. There two charges are given where a level lies within 0.1 eV, and a neutral defect's spread carrier counts as given up. The screening length is 2π times the in-plane polarisability. One-electron levels are Kohn–Sham eigenvalues above that method's valence band, aligned by the far atoms with no charge correction. They're among the ten bands on either side of the last filled one, less those that spread over the cell. Without spin or spin–orbit coupling each holds two electrons. HSE06's solid reservoirs have r²SCAN+rVV10's cells, which are scaled to its own minimum unless they hold layers, chains or molecules. In a limit that is rich in one of the host's elements, the monolayer sets the other's, and no further compound is considered. A method in which the monolayer is unstable against its elements has no such limits. Heights count from the bent sheet, and nearest atoms are in Å from the defect's middle, with z along the normal. Moments are Hirshfeld's. A small v is a vacancy.", "notes": ["HSE06 suits metals poorly, so its formation energies that rest on metallic Pt are less sure, though the levels don't rest on that. In HSE06, r²SCAN+rVV10 and rev-vdW-DF2 that metal has a cohesion of about 4.9, 6.1 and 5.9 eV an atom.", "The functionals differ over magnetic metals, and HSE06 suits them least, so formation energies from metallic Co are less sure, though the levels don't rest on that. In HSE06, r²SCAN+rVV10 and rev-vdW-DF2 that metal has 2.0, 1.7 and 1.6 μB, and a cohesion of 3.2, 4.9 and 5.2 eV an atom.", "Co_Pt–H_ad(+1) has opposed moments in HSE06, which favours them, so it may be a broken-symmetry stand-in for the true spin state. Its largest moment is 1.8 μB there, and 0.9 in r²SCAN+rVV10.", "Co_Pt–H_ad(-1) is counted, in r²SCAN+rVV10 and the runs that start from it, with a net spin of 1 μB.", "At the charge +2, HSE06 didn't hold a further hole at the defect.", "In HSE06 the level to the charge -2 lies well inside the conduction band, and isn't listed.", "In HSE06 the charge +1 is stable over less than 0.15 eV, which is within the method's error."], "host_values": {"lattice_constants_Å": {"HSE06": [3.525], "r²SCAN+rVV10": [3.524], "rev-vdW-DF2": [3.551]}, "bonds_in_HSE06_Å": {"Pt–S": [2.38]}, "band_gap_eV": {"HSE06": 2.69, "screened hybrid": 3.16, "r²SCAN+rVV10": 2.06, "rev-vdW-DF2": 1.76, "r²SCAN+rVV10 with spin–orbit coupling": 2.02, "G₀W₀ from r²SCAN, on HSE06's structure": 3.03}, "valence_band_from_the_vacuum_eV": {"HSE06": -7.02, "screened hybrid": -7.26, "r²SCAN+rVV10": -6.68, "rev-vdW-DF2": -6.56, "r²SCAN+rVV10 with spin–orbit coupling": -6.6}, "static_screening_length_in_r²SCAN+rVV10_Å": 37.1, "carriers_trapped_by_the_perfect_sheet": {"about": "In the same cells and methods, the sheet with no defect was searched for a pair of holes or of electrons that traps itself, from joined atoms and broken bonds, and in HSE06 for a single carrier, from a few distortions. A positive depth means that they are lower trapped than in the band, and a negative one that the state is metastable. No barrier to trapping was calculated, and none of this was checked against a measurement.", "states": [{"carriers": "an electron", "structure_in_HSE06": "No bond is made or broken. The largest moment is 0.37 μB, on Pt.", "transition": "(0/-1)", "below_the_conduction_band_eV": {"HSE06": -0.29, "screened hybrid": 0.0}}, {"carriers": "a hole", "structure_in_HSE06": "No bond is made or broken. The largest moment is 0.27 μB, on S.", "transition": "(+1/0)", "above_the_valence_band_eV": {"HSE06": -0.38}}]}, "formation_energy_eV_per_formula_unit": {"HSE06": -1.43, "r²SCAN+rVV10": -1.1, "rev-vdW-DF2": -0.99}}, "formation_energy_when_neutral_eV": {"from hcp Co, H₂ gas and fcc Pt": {"HSE06": 0.41, "r²SCAN+rVV10": 0.3, "rev-vdW-DF2": 0.31, "r²SCAN+rVV10 in VASP": 0.3}, "on the two limits": "They are lower bounds, since a guest's own compounds with the host's elements may form first, which can raise them by several eV.", "Pt-rich, with Co from hcp Co and H from H₂ gas": {"HSE06": 0.41, "r²SCAN+rVV10": 0.3, "rev-vdW-DF2": 0.31}, "S-rich, with Co from hcp Co and H from H₂ gas": {"HSE06": -1.03, "r²SCAN+rVV10": -0.81, "rev-vdW-DF2": -0.68}}, "energy_to_part_it_into_its_two_neutral_defects_eV": {"HSE06": 1.32, "r²SCAN+rVV10": 1.22, "rev-vdW-DF2": 1.24}, "charge_with_the_Fermi_level_at_mid_gap": {"HSE06": "0", "screened hybrid": "0", "r²SCAN+rVV10": "0", "rev-vdW-DF2": "0"}, "charges_stable_within_the_gap": {"HSE06": [1, 0, -1], "screened hybrid": [1, 0, -1]}, "charge_transition_levels": [{"transition": "(+1/0)", "from_the_vacuum_eV": {"HSE06": -6.88, "screened hybrid": -6.91, "r²SCAN+rVV10": -6.8, "rev-vdW-DF2": -6.73, "r²SCAN+rVV10 with spin–orbit coupling": -6.8, "r²SCAN+rVV10 in VASP": -6.82}, "above_the_valence_band_eV": {"HSE06": 0.13, "screened hybrid": 0.35, "r²SCAN+rVV10": -0.12, "rev-vdW-DF2": -0.17, "r²SCAN+rVV10 with spin–orbit coupling": -0.2}, "below_the_conduction_band_eV": {"HSE06": 2.56, "screened hybrid": 2.81, "r²SCAN+rVV10": 2.18, "rev-vdW-DF2": 1.93, "r²SCAN+rVV10 with spin–orbit coupling": 2.22}}, {"transition": "(0/-1)", "caution": "Some of these results are doubtful; see the notes after them.", "from_the_vacuum_eV": {"HSE06": -5.09, "screened hybrid": -4.67, "r²SCAN+rVV10": -4.64, "rev-vdW-DF2": -4.61, "r²SCAN+rVV10 with spin–orbit coupling": -4.64, "r²SCAN+rVV10 in VASP": -4.63}, "above_the_valence_band_eV": {"HSE06": 1.93, "screened hybrid": 2.59, "r²SCAN+rVV10": 2.04, "rev-vdW-DF2": 1.96, "r²SCAN+rVV10 with spin–orbit coupling": 1.96}, "below_the_conduction_band_eV": {"HSE06": 0.76, "screened hybrid": 0.57, "r²SCAN+rVV10": 0.02, "rev-vdW-DF2": -0.2, "r²SCAN+rVV10 with spin–orbit coupling": 0.05}, "notes_on_the_results": {"caution": ["At the charge -1, r²SCAN+rVV10 has another shape or spin than HSE06, and rev-vdW-DF2 starts from that."]}}], "agreement_of_the_methods": "HSE06, r²SCAN+rVV10 and rev-vdW-DF2 agree on the sign of the formation energy from the elements, and span 0.11 eV, or 27% of the largest. HSE06, screened hybrid, r²SCAN+rVV10 and rev-vdW-DF2 agree on its charge at mid-gap. From the vacuum, the 4 functionals' (+1/0) levels span 0.18 eV, or 7% of HSE06's gap. From the vacuum, the 4 functionals' (0/-1) levels span 0.48 eV, or 18% of HSE06's gap.", "states": [{"charge": 1, "method": "HSE06", "net_spin_μB": 1, "structure": "One Co lies on a site of Pt, with 6 S at 2.29 (×3), 2.33 (×2) and 2.43 Å. One H lies 1.29 Å beyond the sheet's outer plane of atoms, leaning from its nearest atom, with 1 S at 1.35 Å. The Co and the H are 3.50 Å apart.", "largest_moments_μB": ["Co 1.76", "S -0.35", "S -0.14", "S -0.14", "S -0.06", "S -0.06"], "Bader_charges_e": ["Co +0.93", "H +0.08"], "one_electron_levels_in_the_gap_eV": {"HSE06": ["1.23: up, empty, 72% on S, 18% on Co, 8% on Pt", "1.65: up, empty, 70% on S, 22% on Co, 8% on Pt", "2.66: up, empty, 58% on S, 39% on Pt", "2.17: down, empty, 62% on Co, 24% on S, 14% on Pt", "2.64: down, empty, 58% on S, 39% on Pt"], "r²SCAN+rVV10 with spin–orbit coupling": ["0.34: empty", "1.24: empty", "1.46: empty", "1.62: empty", "1.84: empty", "1.94 (×3): empty", "1.97: empty"]}, "charge_correction_eV": 0.85, "nearest_atoms": ["Co 1.06 0.61 0.06", "H -1.06 -0.61 2.57", "S -0.77 -0.45 1.26", "S -0.70 1.55 -1.14", "S 0.99 -1.38 -1.14", "S 2.77 -0.37 1.21", "S 1.07 2.59 1.21", "S 2.75 1.59 -1.17", "Pt -0.76 -2.48 0.07", "Pt -2.53 0.59 0.07", "S -2.52 -3.51 1.27", "S -4.30 -0.43 1.27", "Pt 4.56 0.61 -0.01", "Pt 2.80 3.64 -0.01", "Pt -0.72 3.62 0.03", "Pt 2.78 -2.44 0.03"], "next_states_found": [{"higher_by_eV": {"HSE06": 0.18}, "net_spin_μB": 3, "structure": "One Co lies 0.28 Å along the normal and 0.37 Å sideways from a site of Pt, with 5 S at 2.26, 2.28 (×2) and 2.30 (×2) Å. From it, that site's other neighbours are 1 S at 3.21 Å. One H lies 1.16 Å beyond the sheet's outer plane of atoms, leaning from its nearest atom, with 1 S at 1.35 Å. The sheet bends by 0.2 Å across the cell. The Co and the H are 4.54 Å apart."}, {"higher_by_eV": {"HSE06": 0.25}, "net_spin_μB": 1, "structure": "One Co lies 0.06 Å sideways from a site of Pt, with 6 S at 2.21, 2.26 (×2), 2.29 and 2.32 (×2) Å. One H lies 1.25 Å beyond the sheet's outer plane of atoms, in line with a site of S along the normal, with 1 S at 1.35 Å. The Co and the H are 3.25 Å apart."}]}, {"charge": 0, "method": "HSE06", "net_spin_μB": 0, "structure": "One Co lies 0.06 Å sideways from a site of Pt, with 6 S at 2.24, 2.27 (×3) and 2.33 (×2) Å. One H lies 1.22 Å beyond the sheet's outer plane of atoms, in line with a site of S along the normal, with 1 S at 1.35 Å. The Co and the H are 3.25 Å apart.", "Bader_charges_e": ["Co +0.82", "H +0.05"], "one_electron_levels_in_the_gap_eV": {"HSE06": ["0.03: filled, 78% on S, 20% on Pt", "0.10: filled, 84% on S, 11% on Pt", "2.66: empty, 57% on S, 39% on Pt"], "r²SCAN+rVV10 with spin–orbit coupling": ["0.09 (×2): filled", "0.14 (×4): filled", "1.95 (×2): empty"]}, "nearest_atoms": ["Co 0.94 0.54 0.04", "H -0.94 -0.54 2.46", "S -0.80 -0.46 1.12", "S 2.57 1.49 -1.18", "S 2.61 -0.45 1.21", "S 0.91 2.49 1.22", "S 0.90 -1.44 -1.18", "S -0.80 1.50 -1.18", "Pt -0.86 -2.54 0.03", "Pt -2.63 0.53 0.03", "Pt 4.39 0.52 0.00", "Pt 2.64 3.54 0.00", "Pt -0.85 3.54 0.03", "Pt 2.64 -2.51 0.02", "S -2.64 -3.56 1.24", "S -4.41 -0.50 1.25"], "next_states_found": [{"higher_by_eV": {"HSE06": 0.08}, "net_spin_μB": 2, "structure": "One Co lies 0.20 Å along the normal and 0.16 Å sideways from a site of Pt, with 5 S at 2.30 (×4) and 2.38 Å. From it, that site's other neighbours are 1 S at 2.94 Å. One H lies 1.16 Å beyond the sheet's outer plane of atoms, leaning from its nearest atom, with 1 S at 1.35 Å. The Co and the H are 4.28 Å apart."}, {"higher_by_eV": {"HSE06": 0.21}, "net_spin_μB": 2, "structure": "One Co lies 0.25 Å along the normal and 0.16 Å sideways from a site of Pt, with 5 S at 2.29 (×2), 2.33 (×2) and 2.37 Å. From it, that site's other neighbours are 1 S at 3.23 Å. One H lies 1.64 Å along the normal and 1.12 Å sideways from a site of Pt, with 1 S at 1.35 Å. The sheet bends by 0.2 Å across the cell. The Co and the H are 2.31 Å apart."}]}, {"charge": -1, "method": "HSE06", "net_spin_μB": 3, "structure": "One Co lies 0.27 Å along the normal and 0.16 Å sideways from a site of Pt, with 5 S at 2.35, 2.41 (×2) and 2.48 (×2) Å. From it, that site's other neighbours are 1 S at 2.89 Å. One H lies 1.12 Å beyond the sheet's outer plane of atoms, leaning from its nearest atom, with 1 S at 1.35 Å. The Co and the H are 4.23 Å apart.", "largest_moments_μB": ["Co 2.58", "S 0.07", "S 0.06", "S 0.06", "S 0.06", "S 0.06"], "Bader_charges_e": ["Co +1.01", "H +0.02"], "one_electron_levels_in_the_gap_eV": {"HSE06": ["0.02: up, filled, 85% on S, 15% on Pt", "0.25: up, filled, 82% on S, 14% on Pt", "0.31: up, filled, 74% on S, 20% on Pt, 6% on Co", "0.49: up, filled, 76% on S, 12% on Co, 12% on Pt", "1.04: up, filled, 77% on S, 14% on Co, 9% on Pt", "0.09 (×2): down, filled, 77% on S, 15% on Pt, 8% on Co", "0.30: down, filled, 76% on S, 15% on Pt, 10% on Co", "0.55: down, filled, 66% on S, 18% on Pt, 16% on Co"], "r²SCAN+rVV10 with spin–orbit coupling": ["0.14 (×2): filled", "0.31: filled", "0.63: filled", "0.67: filled", "0.80: filled", "0.92 (×2): filled", "1.16: filled"]}, "charge_correction_eV": 0.77, "nearest_atoms": ["Co 1.42 0.82 -0.27", "H -1.42 -0.82 2.40", "S -0.63 -0.36 1.40", "S 3.20 1.85 -1.38", "S 1.31 2.82 1.20", "S 3.09 -0.27 1.20", "S 1.23 -1.38 -1.22", "S -0.58 1.76 -1.22", "S -2.29 -3.36 1.29", "Pt -0.52 -2.33 0.08", "S -4.06 -0.30 1.29", "Pt -2.28 0.72 0.08", "Pt 4.82 0.75 -0.06", "Pt 3.06 3.80 -0.06", "Pt -0.48 3.78 0.01", "Pt 3.03 -2.30 0.01"], "next_states_found": [{"higher_by_eV": {"HSE06": 0.09}, "net_spin_μB": 3, "structure": "One Co lies 0.39 Å along the normal and 0.15 Å sideways from a site of Pt, with 5 S at 2.33, 2.38 (×2), 2.52 and 2.54 Å. From it, that site's other neighbours are 1 S at 3.20 Å. One H lies 1.48 Å along the normal and 1.03 Å sideways from a site of Pt, with 1 S at 1.36 Å. The Co and the H are 2.25 Å apart."}, {"higher_by_eV": {"HSE06": 0.27}, "net_spin_μB": 1, "structure": "One Co lies 0.09 Å along the normal and 0.11 Å sideways from a site of Pt, with 5 S at 2.29 (×4) and 2.45 Å. From it, that site's other neighbours are 1 S at 2.83 Å. One H lies 1.12 Å beyond the sheet's outer plane of atoms, leaning from its nearest atom, with 1 S at 1.35 Å. The Co and the H are 4.17 Å apart."}]}], "lowest_neutral_shapes_of_the_search": [{"method": "r²SCAN+rVV10, roughly, in the small cell", "above_the_lowest_eV": 0.0, "net_spin_μB": 0, "structure": "One Co lies 0.05 Å sideways from a site of Pt, with 6 S at 2.24, 2.27 (×3) and 2.33 (×2) Å. One H lies 1.22 Å beyond the sheet's outer plane of atoms, in line with a site of S along the normal, with 1 S at 1.36 Å. The Co and the H are 3.23 Å apart."}, {"method": "r²SCAN+rVV10, roughly, in the small cell", "above_the_lowest_eV": 0.35, "net_spin_μB": 0, "structure": "One Co lies 0.08 Å along the normal and 0.08 Å sideways from a site of Pt, with 5 S at 2.19 and 2.27 (×4) Å. From it, that site's other neighbours are 1 S at 2.93 Å. One H lies 1.58 Å along the normal and 0.99 Å sideways from a site of Pt, with 1 S at 1.37 Å. The Co and the H are 1.99 Å apart."}, {"method": "r²SCAN+rVV10, roughly, in the small cell", "above_the_lowest_eV": 0.44, "net_spin_μB": 2, "structure": "One Co lies 0.21 Å along the normal and 0.15 Å sideways from a site of Pt, with 5 S at 2.26 (×2), 2.30, 2.32 and 2.34 Å. From it, that site's other neighbours are 1 S at 2.94 Å. One H lies 1.13 Å beyond the sheet's outer plane of atoms, leaning from its nearest atom, with 1 S at 1.36 Å. The Co and the H are 4.28 Å apart."}, {"method": "r²SCAN+rVV10, roughly, in the small cell", "above_the_lowest_eV": 0.51, "net_spin_μB": 2, "structure": "One Co lies 0.25 Å along the normal and 0.15 Å sideways from a site of Pt, with 5 S at 2.26 (×2) and 2.32 (×3) Å. From it, that site's other neighbours are 1 S at 3.20 Å. One H lies 1.57 Å along the normal and 1.08 Å sideways from a site of Pt, with 1 S at 1.36 Å. The Co and the H are 2.23 Å apart."}], "run_times": ["r²SCAN+rVV10 single point in our DFT code (36 atoms): 13 s on 4 vCPUs (AMD EPYC).", "r²SCAN+rVV10 rough relaxations of the search, up to eight in turn, in our DFT code, 23 runs (37 atoms): 88 to 1,618 s each on 4 vCPUs (AMD EPYC 9755).", "relaxations with a learned potential, and not DFT (37 atoms): 3 s on one shared H100.", "r²SCAN+rVV10 single point in our DFT code, 6 runs (75 to 76 atoms): 23 to 146 s each on 16 vCPUs (AMD EPYC, AMD EPYC 9755).", "r²SCAN+rVV10 relaxation in our DFT code, 26 runs (76 atoms): 94 to 426 s each on 16 vCPUs (AMD EPYC 9755, Intel Xeon 6975P-C).", "HSE06 single point in our DFT code (75 atoms): 15 s on one H200.", "HSE06 relaxation in our DFT code, 28 runs (76 atoms): 11 to 40 s each on one H100.", "HSE06 search for a lower electronic state in our DFT code, 6 runs (76 atoms): 44 to 60 s each on one H100.", "r²SCAN+rVV10 search for a lower electronic state in our DFT code, 5 runs (76 atoms): 360 to 496 s each on 16 vCPUs (AMD EPYC 9755).", "screened hybrid single point in our DFT code (75 atoms): 20 s on one H200.", "screened hybrid single point with a search for a lower electronic state in our DFT code, 4 runs (76 atoms): 29 to 80 s each on one H100.", "rev-vdW-DF2 single point in our DFT code (75 atoms): 38 s on 16 vCPUs (AMD EPYC).", "rev-vdW-DF2 relaxation with a search for a lower electronic state in our DFT code, 4 runs (76 atoms): 84 to 252 s each on 16 vCPUs (AMD EPYC 9755).", "r²SCAN+rVV10 spin–orbit single point in our DFT code (75 atoms): 12 s on one H200.", "r²SCAN+rVV10 spin–orbit single point with a search for a lower electronic state in our DFT code, 4 runs (76 atoms): 16 to 26 s each on one H100."]}